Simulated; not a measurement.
{"material": "amorphous Hf₀.₈Mg₀.₂O₁.₈ on 4H-SiC", "family": "amorphous insulators on GaN and silicon carbide", "design": {"channel": "4H-SiC", "host": "Hf", "guest": "Mg", "share": 0.2, "nitrogen": 0}, "what": "one periodic stack of partly crystallised Hf₀.₈Mg₀.₂O₁.₈ and 4H-SiC(0001), with two interfaces", "formula": "Hf28Mg7C120H24O75Si120", "method": "Quenched from the melt with the learned potential PET-MAD, and partly relaxed in r²SCAN with the channel's inner planes held. The barriers use this stack's line-up, HSE06 edges for the channel, and dielectric-dependent PBE0 edges for the vibrating glass. The channel is two mirrored halves, whose backs are capped with hydrogen and face each other across a gap.", "check_against_measurements": {"summary": "Barriers for holes were compared with 18 photoemission values from three groups, mostly of simple oxides on GaN. A change of insulator within one group's values was 0.63 eV off, against 1.03 eV for predicting no change, but among the metal oxides alone it was hardly better than predicting no change. Barriers for electrons failed the same check (1.6 eV off, no better than no change), and oxynitrides, the interface's own dipole and the other properties are unchecked.", "properties": {"barrier for holes": {"bar": "missed, with an error in a change of 0.63 eV, where 0.5 was allowed and predicting no change gives 1.03", "least_change_taken_as_resolved": "0.65 eV"}}, "failed": {"barrier for electrons": "an error in a change of 1.63 eV, against a bar of 0.50 and 1.60 for predicting no change"}}, "known_limit": "Against 12 measured cases on GaN and SiC, ten of this method's conduction edges were within about 0.8 eV, as often high as low. MgO's was about 3 eV too low, and that of an oxide of Al and Ti 1.5 eV too high. So a change in the barrier for electrons between insulators was no better than predicting none.", "caveats": ["By our own rule, a cell is partly crystallised if its cations' strongest Bragg peak is over half a perfect crystal's. Glassy ones have 0.15 to 0.4 of it, and some lie between.", "The hybrid's gaps of these glasses can miss those of real films by about 2 eV either way. Silica's is 9.9 eV against a measured 8.9 (Afanas'ev and Stesmans, 2000), and MgO's barriers on GaN are 2.3 eV for holes and 0.1 for electrons, against a measured 1.2 and 2.8 (Supardan and colleagues, 2019)."], "against_photoemission": "This very pair wasn't compared. In the check's HfO₂ on 4H-SiC, the insulator's conduction edge over the channel's valence edge is 0.23 eV above one group's measured value, and the barrier for holes is 0.57 eV above one group's measured value. This design may miss by another amount.", "quench_ps": 13.8, "partly_crystallised": true, "strongest_bragg_peak_of_the_cations": 0.546, "barriers_ev": {"electrons": 0.705, "holes": 2.346}, "r2scan_gap_at_one_k_point_ev": 3.1, "largest_force_left_ev_angstrom": 0.124, "structure_from_learned_potential": {"lattice_angstrom": [[9.228, 5.328, 0.0], [-9.228, 5.328, 0.0], [0.0, 0.0, 43.508]], "sites_fractional": [["Si", 0.9954, 0.5, 0.6274], ["Si", 0.163, 0.8368, 0.6307], ["Si", 0.9986, 0.0006, 0.6307], ["Si", 0.1642, 0.3333, 0.6303], ["Si", 0.3268, 0.6673, 0.6301], ["Si", 0.3343, 0.1745, 0.6304], ["Si", 0.4974, 0.5067, 0.6295], ["Si", 0.6629, 0.8368, 0.6321], ["Si", 0.5024, 0.006, 0.6309], ["Si", 0.6642, 0.3395, 0.6303], ["Si", 0.8311, 0.6688, 0.6293], ["Si", 0.8357, 0.1689, 0.6305], ["C", 0.1642, 0.6706, 0.6154], ["C", 0.3339, 0.0043, 0.617], ["C", 0.165, 0.1673, 0.6158], ["C", 0.3294, 0.5021, 0.6157], ["C", 0.4969, 0.8357, 0.6167], ["C", 0.4983, 0.3393, 0.6152], ["C", 0.6645, 0.6718, 0.6161], ["C", 0.831, 0.9998, 0.6165], ["C", 0.6684, 0.1715, 0.6166], ["C", 0.8296, 0.502, 0.6146], ["C", 0.9986, 0.8358, 0.6153], ["C", 0.999, 0.3332, 0.615], ["Si", 0.1667, 0.6679, 0.572], ["Si", 0.3334, 0.0007, 0.5727], ["Si", 0.1663, 0.1666, 0.5723], ["Si", 0.3325, 0.5001, 0.5721], ["Si", 0.4996, 0.8338, 0.5726], ["Si", 0.4996, 0.3345, 0.572], ["Si", 0.6663, 0.6679, 0.5723], ["Si", 0.8327, 0.9995, 0.5726], ["Si", 0.6671, 0.1676, 0.5725], ["Si", 0.8322, 0.5002, 0.5717], ["Si", 0.9999, 0.8339, 0.5721], ["Si", 0.9997, 0.3326, 0.5719], ["C", 0.1667, 0.5, 0.5577], ["C", 0.3333, 0.8333, 0.5577], ["C", 0.1667, 1.0, 0.5577], ["C", 0.3333, 0.3333, 0.5577], ["C", 0.5, 0.6667, 0.5577], ["C", 0.5, 0.1667, 0.5577], ["C", 0.6667, 0.5, 0.5577], ["C", 0.8333, 0.8333, 0.5577], ["C", 0.6667, 1.0, 0.5577], ["C", 0.8333, 0.3333, 0.5577], ["C", 0.0, 0.6667, 0.5577], ["C", 0.0, 0.1667, 0.5577], ["Si", 0.1667, 0.5, 0.5141], ["Si", 0.3333, 0.8333, 0.5141], ["Si", 0.1667, 1.0, 0.5141], ["Si", 0.3333, 0.3333, 0.5141], ["Si", 0.5, 0.6667, 0.5141], ["Si", 0.5, 0.1667, 0.5141], ["Si", 0.6667, 0.5, 0.5141], ["Si", 0.8333, 0.8333, 0.5141], ["Si", 0.6667, 1.0, 0.5141], ["Si", 0.8333, 0.3333, 0.5141], ["Si", 0.0, 0.6667, 0.5141], ["Si", 0.0, 0.1667, 0.5141], ["C", 0.1667, 0.6667, 0.4996], ["C", 0.3333, 0.0, 0.4996], ["C", 0.1667, 0.1667, 0.4996], ["C", 0.3333, 0.5, 0.4996], ["C", 0.5, 0.8333, 0.4996], ["C", 0.5, 0.3333, 0.4996], ["C", 0.6667, 0.6667, 0.4996], ["C", 0.8333, 0.0, 0.4996], ["C", 0.6667, 0.1667, 0.4996], ["C", 0.8333, 0.5, 0.4996], ["C", 0.0, 0.8333, 0.4996], ["C", 0.0, 0.3333, 0.4996], ["Si", 0.1667, 0.6667, 0.4562], ["Si", 0.3333, 0.0, 0.4562], ["Si", 0.1667, 0.1667, 0.4562], ["Si", 0.3333, 0.5, 0.4562], ["Si", 0.5, 0.8333, 0.4562], ["Si", 0.5, 0.3333, 0.4562], ["Si", 0.6667, 0.6667, 0.4562], ["Si", 0.8333, 0.0, 0.4562], ["Si", 0.6667, 0.1667, 0.4562], ["Si", 0.8333, 0.5, 0.4562], ["Si", 0.0, 0.8333, 0.4562], ["Si", 0.0, 0.3333, 0.4562], ["C", 1.0, 0.5, 0.4419], ["C", 0.1667, 0.8333, 0.4419], ["C", 0.0, 0.0, 0.4419], ["C", 0.1667, 0.3333, 0.4419], ["C", 0.3333, 0.6667, 0.4419], ["C", 0.3333, 0.1667, 0.4419], ["C", 0.5, 0.5, 0.4419], ["C", 0.6667, 0.8333, 0.4419], ["C", 0.5, 1.0, 0.4419], ["C", 0.6667, 0.3333, 0.4419], ["C", 0.8333, 0.6667, 0.4419], ["C", 0.8333, 0.1667, 0.4419], ["Si", 1.0, 0.5, 0.3984], ["Si", 0.1667, 0.8333, 0.3984], ["Si", 0.0, 0.0, 0.3984], ["Si", 0.1667, 0.3333, 0.3984], ["Si", 0.3333, 0.6667, 0.3984], ["Si", 0.3333, 0.1667, 0.3984], ["Si", 0.5, 0.5, 0.3984], ["Si", 0.6667, 0.8333, 0.3984], ["Si", 0.5, 1.0, 0.3984], ["Si", 0.6667, 0.3333, 0.3984], ["Si", 0.8333, 0.6667, 0.3984], ["Si", 0.8333, 0.1667, 0.3984], ["C", 0.1667, 0.6667, 0.3839], ["C", 0.3333, 0.0, 0.3839], ["C", 0.1667, 0.1667, 0.3839], ["C", 0.3333, 0.5, 0.3839], ["C", 0.5, 0.8333, 0.3839], ["C", 0.5, 0.3333, 0.3839], ["C", 0.6667, 0.6667, 0.3839], ["C", 0.8333, 0.0, 0.3839], ["C", 0.6667, 0.1667, 0.3839], ["C", 0.8333, 0.5, 0.3839], ["C", 0.0, 0.8333, 0.3839], ["C", 0.0, 0.3333, 0.3839], ["H", 0.1667, 0.6667, 0.3593], ["H", 0.3333, 0.0, 0.3593], ["H", 0.1667, 0.1667, 0.3593], ["H", 0.3333, 0.5, 0.3593], ["H", 0.5, 0.8333, 0.3593], ["H", 0.5, 0.3333, 0.3593], ["H", 0.6667, 0.6667, 0.3593], ["H", 0.8333, 0.0, 0.3593], ["H", 0.6667, 0.1667, 0.3593], ["H", 0.8333, 0.5, 0.3593], ["H", 0.0, 0.8333, 0.3593], ["H", 0.0, 0.3333, 0.3593], ["Si", 0.0017, 0.5005, 0.0004], ["Si", 0.1648, 0.8307, 0.0015], ["Si", 0.9991, 0.9997, 0.9999], ["Si", 0.1714, 0.3381, 0.9992], ["Si", 0.334, 0.6672, 0.0008], ["Si", 0.3352, 0.1657, 0.9987], ["Si", 0.5018, 0.5004, 0.001], ["Si", 0.6694, 0.8342, 0.9999], ["Si", 0.4982, 0.9955, 0.9973], ["Si", 0.6682, 0.3346, 0.9995], ["Si", 0.8351, 0.6669, 0.0015], ["Si", 0.8371, 0.1666, 0.9968], ["C", 0.167, 0.6653, 0.015], ["C", 0.3348, 0.9994, 0.0138], ["C", 0.1685, 0.168, 0.013], ["C", 0.335, 0.5016, 0.0149], ["C", 0.5018, 0.8336, 0.0137], ["C", 0.5003, 0.3318, 0.0142], ["C", 0.6685, 0.6676, 0.0147], ["C", 0.8337, 0.0003, 0.0143], ["C", 0.6663, 0.1644, 0.0118], ["C", 0.8354, 0.5001, 0.0148], ["C", 0.0002, 0.8343, 0.0151], ["C", 0.0024, 0.3344, 0.0135], ["Si", 0.1665, 0.666, 0.0582], ["Si", 0.3343, 0.0005, 0.0575], ["Si", 0.167, 0.167, 0.0573], ["Si", 0.3332, 0.5001, 0.058], ["Si", 0.5006, 0.834, 0.0575], ["Si", 0.4998, 0.3325, 0.0577], ["Si", 0.6671, 0.6672, 0.058], ["Si", 0.8333, 0.0002, 0.0575], ["Si", 0.6664, 0.1657, 0.0565], ["Si", 0.8338, 0.4998, 0.0581], ["Si", 0.9999, 0.8338, 0.0582], ["Si", 0.0002, 0.3333, 0.0573], ["C", 0.1667, 0.5, 0.0722], ["C", 0.3333, 0.8333, 0.0722], ["C", 0.1667, 1.0, 0.0722], ["C", 0.3333, 0.3333, 0.0722], ["C", 0.5, 0.6667, 0.0722], ["C", 0.5, 0.1667, 0.0722], ["C", 0.6667, 0.5, 0.0722], ["C", 0.8333, 0.8333, 0.0722], ["C", 0.6667, 1.0, 0.0722], ["C", 0.8333, 0.3333, 0.0722], ["C", 0.0, 0.6667, 0.0722], ["C", 0.0, 0.1667, 0.0722], ["Si", 0.1667, 0.5, 0.1157], ["Si", 0.3333, 0.8333, 0.1157], ["Si", 0.1667, 1.0, 0.1157], ["Si", 0.3333, 0.3333, 0.1157], ["Si", 0.5, 0.6667, 0.1157], ["Si", 0.5, 0.1667, 0.1157], ["Si", 0.6667, 0.5, 0.1157], ["Si", 0.8333, 0.8333, 0.1157], ["Si", 0.6667, 1.0, 0.1157], ["Si", 0.8333, 0.3333, 0.1157], ["Si", 0.0, 0.6667, 0.1157], ["Si", 0.0, 0.1667, 0.1157], ["C", 0.1667, 0.6667, 0.1302], ["C", 0.3333, 0.0, 0.1302], ["C", 0.1667, 0.1667, 0.1302], ["C", 0.3333, 0.5, 0.1302], ["C", 0.5, 0.8333, 0.1302], ["C", 0.5, 0.3333, 0.1302], ["C", 0.6667, 0.6667, 0.1302], ["C", 0.8333, 0.0, 0.1302], ["C", 0.6667, 0.1667, 0.1302], ["C", 0.8333, 0.5, 0.1302], ["C", 0.0, 0.8333, 0.1302], ["C", 0.0, 0.3333, 0.1302], ["Si", 0.1667, 0.6667, 0.1736], ["Si", 0.3333, 0.0, 0.1736], ["Si", 0.1667, 0.1667, 0.1736], ["Si", 0.3333, 0.5, 0.1736], ["Si", 0.5, 0.8333, 0.1736], ["Si", 0.5, 0.3333, 0.1736], ["Si", 0.6667, 0.6667, 0.1736], ["Si", 0.8333, 0.0, 0.1736], ["Si", 0.6667, 0.1667, 0.1736], ["Si", 0.8333, 0.5, 0.1736], ["Si", 0.0, 0.8333, 0.1736], ["Si", 0.0, 0.3333, 0.1736], ["C", 1.0, 0.5, 0.188], ["C", 0.1667, 0.8333, 0.188], ["C", 0.0, 0.0, 0.188], ["C", 0.1667, 0.3333, 0.188], ["C", 0.3333, 0.6667, 0.188], ["C", 0.3333, 0.1667, 0.188], ["C", 0.5, 0.5, 0.188], ["C", 0.6667, 0.8333, 0.188], ["C", 0.5, 1.0, 0.188], ["C", 0.6667, 0.3333, 0.188], ["C", 0.8333, 0.6667, 0.188], ["C", 0.8333, 0.1667, 0.188], ["Si", 1.0, 0.5, 0.2315], ["Si", 0.1667, 0.8333, 0.2315], ["Si", 0.0, 0.0, 0.2315], ["Si", 0.1667, 0.3333, 0.2315], ["Si", 0.3333, 0.6667, 0.2315], ["Si", 0.3333, 0.1667, 0.2315], ["Si", 0.5, 0.5, 0.2315], ["Si", 0.6667, 0.8333, 0.2315], ["Si", 0.5, 1.0, 0.2315], ["Si", 0.6667, 0.3333, 0.2315], ["Si", 0.8333, 0.6667, 0.2315], ["Si", 0.8333, 0.1667, 0.2315], ["C", 0.1667, 0.6667, 0.246], ["C", 0.3333, 0.0, 0.246], ["C", 0.1667, 0.1667, 0.246], ["C", 0.3333, 0.5, 0.246], ["C", 0.5, 0.8333, 0.246], ["C", 0.5, 0.3333, 0.246], ["C", 0.6667, 0.6667, 0.246], ["C", 0.8333, 0.0, 0.246], ["C", 0.6667, 0.1667, 0.246], ["C", 0.8333, 0.5, 0.246], ["C", 0.0, 0.8333, 0.246], ["C", 0.0, 0.3333, 0.246], ["H", 0.1667, 0.6667, 0.2706], ["H", 0.3333, 0.0, 0.2706], ["H", 0.1667, 0.1667, 0.2706], ["H", 0.3333, 0.5, 0.2706], ["H", 0.5, 0.8333, 0.2706], ["H", 0.5, 0.3333, 0.2706], ["H", 0.6667, 0.6667, 0.2706], ["H", 0.8333, 0.0, 0.2706], ["H", 0.6667, 0.1667, 0.2706], ["H", 0.8333, 0.5, 0.2706], ["H", 0.0, 0.8333, 0.2706], ["H", 0.0, 0.3333, 0.2706], ["O", 0.2812, 0.9259, 0.7288], ["Mg", 0.0195, 0.7275, 0.8816], ["O", 0.6434, 0.8406, 0.6705], ["Hf", 0.0533, 0.1702, 0.7004], ["O", 0.2073, 0.2437, 0.733], ["Hf", 0.9683, 0.7861, 0.6995], ["O", 0.8291, 0.6486, 0.9062], ["O", 0.6731, 0.4412, 0.7289], ["O", 0.1856, 0.8936, 0.8546], ["O", 0.6085, 0.9322, 0.8307], ["O", 0.5129, 0.0178, 0.6695], ["O", 0.1589, 0.3221, 0.6678], ["Mg", 0.6514, 0.5932, 0.8793], ["O", 0.0215, 0.5601, 0.8993], ["O", 0.3472, 0.1875, 0.6683], ["O", 0.3952, 0.0837, 0.8954], ["Hf", 0.3923, 0.9042, 0.8646], ["Hf", 0.903, 0.2611, 0.7564], ["O", 0.6453, 0.7229, 0.8475], ["O", 0.6293, 0.4576, 0.7885], ["O", 0.3304, 0.6699, 0.9629], ["O", 0.3784, 0.5041, 0.807], ["O", 0.9884, 0.9926, 0.9621], ["O", 0.8293, 0.142, 0.8566], ["O", 0.0388, 0.6202, 0.8065], ["O", 0.7962, 0.7619, 0.7263], ["O", 0.3065, 0.7925, 0.9102], ["O", 0.0913, 0.8987, 0.9112], ["Hf", 0.0559, 0.8509, 0.8131], ["O", 0.0535, 0.3481, 0.9099], ["O", 0.4948, 0.5192, 0.6678], ["O", 0.8827, 0.7383, 0.785], ["O", 0.7109, 0.2005, 0.7295], ["O", 0.7561, 0.3265, 0.9025], ["Hf", 0.5957, 0.2771, 0.7585], ["O", 0.8332, 0.6747, 0.6664], ["O", 0.1593, 0.824, 0.9644], ["O", 0.4981, 0.4969, 0.964], ["Mg", 0.3399, 0.0155, 0.6885], ["O", 0.354, 0.7139, 0.7839], ["Hf", 0.3925, 0.885, 0.7598], ["Mg", 0.0148, 0.1765, 0.9358], ["O", 0.5316, 0.8706, 0.7244], ["O", 0.8621, 0.0691, 0.7293], ["O", 0.5801, 0.4197, 0.848], ["O", 0.9922, 0.4951, 0.664], ["Mg", 0.2764, 0.4434, 0.7487], ["O", 0.669, 0.7669, 0.9062], ["Hf", 0.4185, 0.3474, 0.8173], ["Mg", 0.6657, 0.599, 0.7532], ["Hf", 0.7009, 0.1456, 0.818], ["O", 0.475, 0.9682, 0.9587], ["O", 0.6835, 0.3578, 0.9624], ["Mg", 0.036, 0.1591, 0.8188], ["O", 0.8585, 0.115, 0.7914], ["O", 0.2046, 0.209, 0.9087], ["O", 0.9193, 0.0053, 0.9012], ["Hf", 0.8167, 0.525, 0.8138], ["O", 0.7813, 0.3519, 0.8424], ["O", 0.8559, 0.1683, 0.9605], ["O", 0.0259, 0.3495, 0.7179], ["O", 0.0172, 0.6495, 0.7191], ["Hf", 0.1806, 0.5539, 0.8111], ["O", 0.0053, 0.5114, 0.9611], ["O", 0.0624, 0.0256, 0.7858], ["O", 0.3934, 0.2237, 0.7811], ["O", 0.4808, 0.5245, 0.727], ["Hf", 0.2341, 0.0704, 0.7526], ["O", 0.9672, 0.9716, 0.8443], ["Hf", 0.1111, 0.5524, 0.7006], ["O", 0.3156, 0.657, 0.6684], ["O", 0.8406, 0.1556, 0.6686], ["Hf", 0.6801, 0.0454, 0.6996], ["Hf", 0.5249, 0.7303, 0.8127], ["O", 0.0019, 0.0005, 0.6689], ["Hf", 0.3673, 0.3815, 0.9302], ["O", 0.5704, 0.929, 0.8912], ["Hf", 0.5041, 0.7914, 0.9289], ["Hf", 0.2959, 0.9702, 0.9353], ["Hf", 0.8578, 0.8296, 0.9317], ["Hf", 0.9358, 0.3478, 0.8746], ["O", 0.55, 0.0671, 0.7797], ["O", 0.3676, 0.5666, 0.914], ["O", 0.6578, 0.7792, 0.7773], ["Hf", 0.8322, 0.4949, 0.9341], ["O", 0.1043, 0.3978, 0.7771], ["O", 0.8941, 0.6782, 0.8449], ["O", 0.5204, 0.1118, 0.8441], ["O", 0.1853, 0.3514, 0.961], ["O", 0.8393, 0.6679, 0.9633], ["O", 0.7899, 0.3297, 0.784], ["Hf", 0.5759, 0.2681, 0.8784], ["Hf", 0.1303, 0.054, 0.8775], ["O", 0.6504, 0.3486, 0.6674], ["O", 0.533, 0.4028, 0.9047], ["Hf", 0.475, 0.6774, 0.6999], ["O", 0.2351, 0.9159, 0.7855], ["O", 0.2391, 0.2072, 0.8405], ["Hf", 0.5194, 0.3723, 0.6964], ["O", 0.6699, 0.8297, 0.9613], ["O", 0.337, 0.1581, 0.9602], ["O", 0.4348, 0.1914, 0.7243], ["O", 0.0806, 0.393, 0.8414], ["Hf", 0.7455, 0.9231, 0.8687], ["O", 0.2928, 0.6116, 0.7254], ["Hf", 0.8644, 0.9079, 0.7607], ["O", 0.3333, 0.7166, 0.8424], ["O", 0.0497, 0.9757, 0.7259], ["O", 0.1596, 0.8464, 0.6687], ["Hf", 0.171, 0.5496, 0.9279]]}, "structure_after_r2scan": {"lattice_angstrom": [[9.228, 5.328, 0.0], [-9.228, 5.328, 0.0], [0.0, 0.0, 43.508]], "sites_fractional": [["Si", 0.9962, 0.4987, 0.6275], ["Si", 0.1637, 0.8348, 0.6305], ["Si", 0.9994, 0.999, 0.6303], ["Si", 0.1651, 0.3322, 0.6301], ["Si", 0.328, 0.6655, 0.6299], ["Si", 0.3344, 0.1725, 0.6304], ["Si", 0.4985, 0.5043, 0.6294], ["Si", 0.6639, 0.8345, 0.6316], ["Si", 0.5034, 0.004, 0.6307], ["Si", 0.6653, 0.3375, 0.6302], ["Si", 0.8324, 0.667, 0.6291], ["Si", 0.8365, 0.1673, 0.6302], ["C", 0.1651, 0.669, 0.6154], ["C", 0.3346, 0.0028, 0.6171], ["C", 0.1659, 0.1664, 0.6157], ["C", 0.3308, 0.5007, 0.6156], ["C", 0.4976, 0.834, 0.6166], ["C", 0.4989, 0.3372, 0.6153], ["C", 0.6656, 0.6698, 0.616], ["C", 0.8317, 0.9985, 0.6162], ["C", 0.6689, 0.1698, 0.6166], ["C", 0.8305, 0.5004, 0.6146], ["C", 0.9994, 0.8343, 0.6152], ["C", 0.9998, 0.3324, 0.615], ["Si", 0.1668, 0.6676, 0.572], ["Si", 0.3336, 0.0004, 0.5727], ["Si", 0.1665, 0.1665, 0.5723], ["Si", 0.3326, 0.4998, 0.5721], ["Si", 0.4996, 0.8334, 0.5725], ["Si", 0.4996, 0.3341, 0.572], ["Si", 0.6665, 0.6676, 0.5723], ["Si", 0.8328, 0.9991, 0.5725], ["Si", 0.6673, 0.1674, 0.5725], ["Si", 0.8323, 0.4998, 0.5717], ["Si", 0.0, 0.8336, 0.572], ["Si", 0.9998, 0.3324, 0.5719], ["C", 0.1667, 0.5, 0.5577], ["C", 0.3333, 0.8333, 0.5577], ["C", 0.1667, 1.0, 0.5577], ["C", 0.3333, 0.3333, 0.5577], ["C", 0.5, 0.6667, 0.5577], ["C", 0.5, 0.1667, 0.5577], ["C", 0.6667, 0.5, 0.5577], ["C", 0.8333, 0.8333, 0.5577], ["C", 0.6667, 1.0, 0.5577], ["C", 0.8333, 0.3333, 0.5577], ["C", 0.0, 0.6667, 0.5577], ["C", 0.0, 0.1667, 0.5577], ["Si", 0.1667, 0.5, 0.5141], ["Si", 0.3333, 0.8333, 0.5141], ["Si", 0.1667, 1.0, 0.5141], ["Si", 0.3333, 0.3333, 0.5141], ["Si", 0.5, 0.6667, 0.5141], ["Si", 0.5, 0.1667, 0.5141], ["Si", 0.6667, 0.5, 0.5141], ["Si", 0.8333, 0.8333, 0.5141], ["Si", 0.6667, 1.0, 0.5141], ["Si", 0.8333, 0.3333, 0.5141], ["Si", 0.0, 0.6667, 0.5141], ["Si", 0.0, 0.1667, 0.5141], ["C", 0.1667, 0.6667, 0.4996], ["C", 0.3333, 0.0, 0.4996], ["C", 0.1667, 0.1667, 0.4996], ["C", 0.3333, 0.5, 0.4996], ["C", 0.5, 0.8333, 0.4996], ["C", 0.5, 0.3333, 0.4996], ["C", 0.6667, 0.6667, 0.4996], ["C", 0.8333, 0.0, 0.4996], ["C", 0.6667, 0.1667, 0.4996], ["C", 0.8333, 0.5, 0.4996], ["C", 0.0, 0.8333, 0.4996], ["C", 0.0, 0.3333, 0.4996], ["Si", 0.1667, 0.6667, 0.4562], ["Si", 0.3333, 0.0, 0.4562], ["Si", 0.1667, 0.1667, 0.4562], ["Si", 0.3333, 0.5, 0.4562], ["Si", 0.5, 0.8333, 0.4562], ["Si", 0.5, 0.3333, 0.4562], ["Si", 0.6667, 0.6667, 0.4562], ["Si", 0.8333, 0.0, 0.4562], ["Si", 0.6667, 0.1667, 0.4562], ["Si", 0.8333, 0.5, 0.4562], ["Si", 0.0, 0.8333, 0.4562], ["Si", 0.0, 0.3333, 0.4562], ["C", 1.0, 0.5, 0.4419], ["C", 0.1667, 0.8333, 0.4419], ["C", 0.0, 0.0, 0.4419], ["C", 0.1667, 0.3333, 0.4419], ["C", 0.3333, 0.6667, 0.4419], ["C", 0.3333, 0.1667, 0.4419], ["C", 0.5, 0.5, 0.4419], ["C", 0.6667, 0.8333, 0.4419], ["C", 0.5, 1.0, 0.4419], ["C", 0.6667, 0.3333, 0.4419], ["C", 0.8333, 0.6667, 0.4419], ["C", 0.8333, 0.1667, 0.4419], ["Si", 1.0, 0.5, 0.3984], ["Si", 0.1667, 0.8333, 0.3984], ["Si", 0.0, 0.0, 0.3984], ["Si", 0.1667, 0.3333, 0.3984], ["Si", 0.3333, 0.6667, 0.3984], ["Si", 0.3333, 0.1667, 0.3984], ["Si", 0.5, 0.5, 0.3984], ["Si", 0.6667, 0.8333, 0.3984], ["Si", 0.5, 1.0, 0.3984], ["Si", 0.6667, 0.3333, 0.3984], ["Si", 0.8333, 0.6667, 0.3984], ["Si", 0.8333, 0.1667, 0.3984], ["C", 0.1667, 0.6667, 0.3839], ["C", 0.3333, 0.0, 0.3839], ["C", 0.1667, 0.1667, 0.3839], ["C", 0.3333, 0.5, 0.3839], ["C", 0.5, 0.8333, 0.3839], ["C", 0.5, 0.3333, 0.3839], ["C", 0.6667, 0.6667, 0.3839], ["C", 0.8333, 0.0, 0.3839], ["C", 0.6667, 0.1667, 0.3839], ["C", 0.8333, 0.5, 0.3839], ["C", 0.0, 0.8333, 0.3839], ["C", 0.0, 0.3333, 0.3839], ["H", 0.1667, 0.6667, 0.3593], ["H", 0.3333, 0.0, 0.3593], ["H", 0.1667, 0.1667, 0.3593], ["H", 0.3333, 0.5, 0.3593], ["H", 0.5, 0.8333, 0.3593], ["H", 0.5, 0.3333, 0.3593], ["H", 0.6667, 0.6667, 0.3593], ["H", 0.8333, 0.0, 0.3593], ["H", 0.6667, 0.1667, 0.3593], ["H", 0.8333, 0.5, 0.3593], ["H", 0.0, 0.8333, 0.3593], ["H", 0.0, 0.3333, 0.3593], ["Si", 0.0015, 0.4982, 0.0008], ["Si", 0.1649, 0.8302, 0.0015], ["Si", 0.9973, 0.9956, 0.9997], ["Si", 0.1702, 0.3358, 0.9993], ["Si", 0.3343, 0.6655, 0.0005], ["Si", 0.3356, 0.1651, 0.9991], ["Si", 0.5016, 0.4989, 0.0011], ["Si", 0.6673, 0.8319, 0.9996], ["Si", 0.4988, 0.9961, 0.9983], ["Si", 0.6681, 0.3322, 0.9999], ["Si", 0.8346, 0.6637, 0.0012], ["Si", 0.837, 0.1644, 0.9971], ["C", 0.1672, 0.6646, 0.0147], ["C", 0.3341, 0.999, 0.0141], ["C", 0.1672, 0.1656, 0.0126], ["C", 0.3347, 0.4999, 0.0148], ["C", 0.5008, 0.8322, 0.0139], ["C", 0.5006, 0.3309, 0.0144], ["C", 0.6684, 0.666, 0.0144], ["C", 0.833, 0.9978, 0.0141], ["C", 0.6673, 0.1636, 0.0123], ["C", 0.8351, 0.4981, 0.0148], ["C", 0.9994, 0.8317, 0.015], ["C", 0.0022, 0.3326, 0.0138], ["Si", 0.1667, 0.6659, 0.0581], ["Si", 0.334, 0.0004, 0.0576], ["Si", 0.1667, 0.1666, 0.0572], ["Si", 0.3331, 0.4998, 0.058], ["Si", 0.5004, 0.8335, 0.0576], ["Si", 0.4998, 0.3323, 0.0577], ["Si", 0.6671, 0.6669, 0.0578], ["Si", 0.833, 0.9996, 0.0574], ["Si", 0.6667, 0.1656, 0.0568], ["Si", 0.8337, 0.4995, 0.0581], ["Si", 0.9995, 0.8332, 0.0581], ["Si", 0.0003, 0.333, 0.0574], ["C", 0.1667, 0.5, 0.0722], ["C", 0.3333, 0.8333, 0.0722], ["C", 0.1667, 1.0, 0.0722], ["C", 0.3333, 0.3333, 0.0722], ["C", 0.5, 0.6667, 0.0722], ["C", 0.5, 0.1667, 0.0722], ["C", 0.6667, 0.5, 0.0722], ["C", 0.8333, 0.8333, 0.0722], ["C", 0.6667, 1.0, 0.0722], ["C", 0.8333, 0.3333, 0.0722], ["C", 0.0, 0.6667, 0.0722], ["C", 0.0, 0.1667, 0.0722], ["Si", 0.1667, 0.5, 0.1157], ["Si", 0.3333, 0.8333, 0.1157], ["Si", 0.1667, 1.0, 0.1157], ["Si", 0.3333, 0.3333, 0.1157], ["Si", 0.5, 0.6667, 0.1157], ["Si", 0.5, 0.1667, 0.1157], ["Si", 0.6667, 0.5, 0.1157], ["Si", 0.8333, 0.8333, 0.1157], ["Si", 0.6667, 1.0, 0.1157], ["Si", 0.8333, 0.3333, 0.1157], ["Si", 0.0, 0.6667, 0.1157], ["Si", 0.0, 0.1667, 0.1157], ["C", 0.1667, 0.6667, 0.1302], ["C", 0.3333, 0.0, 0.1302], ["C", 0.1667, 0.1667, 0.1302], ["C", 0.3333, 0.5, 0.1302], ["C", 0.5, 0.8333, 0.1302], ["C", 0.5, 0.3333, 0.1302], ["C", 0.6667, 0.6667, 0.1302], ["C", 0.8333, 0.0, 0.1302], ["C", 0.6667, 0.1667, 0.1302], ["C", 0.8333, 0.5, 0.1302], ["C", 0.0, 0.8333, 0.1302], ["C", 0.0, 0.3333, 0.1302], ["Si", 0.1667, 0.6667, 0.1736], ["Si", 0.3333, 0.0, 0.1736], ["Si", 0.1667, 0.1667, 0.1736], ["Si", 0.3333, 0.5, 0.1736], ["Si", 0.5, 0.8333, 0.1736], ["Si", 0.5, 0.3333, 0.1736], ["Si", 0.6667, 0.6667, 0.1736], ["Si", 0.8333, 0.0, 0.1736], ["Si", 0.6667, 0.1667, 0.1736], ["Si", 0.8333, 0.5, 0.1736], ["Si", 0.0, 0.8333, 0.1736], ["Si", 0.0, 0.3333, 0.1736], ["C", 1.0, 0.5, 0.188], ["C", 0.1667, 0.8333, 0.188], ["C", 0.0, 0.0, 0.188], ["C", 0.1667, 0.3333, 0.188], ["C", 0.3333, 0.6667, 0.188], ["C", 0.3333, 0.1667, 0.188], ["C", 0.5, 0.5, 0.188], ["C", 0.6667, 0.8333, 0.188], ["C", 0.5, 1.0, 0.188], ["C", 0.6667, 0.3333, 0.188], ["C", 0.8333, 0.6667, 0.188], ["C", 0.8333, 0.1667, 0.188], ["Si", 1.0, 0.5, 0.2315], ["Si", 0.1667, 0.8333, 0.2315], ["Si", 0.0, 0.0, 0.2315], ["Si", 0.1667, 0.3333, 0.2315], ["Si", 0.3333, 0.6667, 0.2315], ["Si", 0.3333, 0.1667, 0.2315], ["Si", 0.5, 0.5, 0.2315], ["Si", 0.6667, 0.8333, 0.2315], ["Si", 0.5, 1.0, 0.2315], ["Si", 0.6667, 0.3333, 0.2315], ["Si", 0.8333, 0.6667, 0.2315], ["Si", 0.8333, 0.1667, 0.2315], ["C", 0.1667, 0.6667, 0.246], ["C", 0.3333, 0.0, 0.246], ["C", 0.1667, 0.1667, 0.246], ["C", 0.3333, 0.5, 0.246], ["C", 0.5, 0.8333, 0.246], ["C", 0.5, 0.3333, 0.246], ["C", 0.6667, 0.6667, 0.246], ["C", 0.8333, 0.0, 0.246], ["C", 0.6667, 0.1667, 0.246], ["C", 0.8333, 0.5, 0.246], ["C", 0.0, 0.8333, 0.246], ["C", 0.0, 0.3333, 0.246], ["H", 0.1667, 0.6667, 0.2706], ["H", 0.3333, 0.0, 0.2706], ["H", 0.1667, 0.1667, 0.2706], ["H", 0.3333, 0.5, 0.2706], ["H", 0.5, 0.8333, 0.2706], ["H", 0.5, 0.3333, 0.2706], ["H", 0.6667, 0.6667, 0.2706], ["H", 0.8333, 0.0, 0.2706], ["H", 0.6667, 0.1667, 0.2706], ["H", 0.8333, 0.5, 0.2706], ["H", 0.0, 0.8333, 0.2706], ["H", 0.0, 0.3333, 0.2706], ["O", 0.2902, 0.918, 0.7283], ["Mg", 0.0239, 0.7085, 0.8812], ["O", 0.6458, 0.8363, 0.6701], ["Hf", 0.0591, 0.1644, 0.6995], ["O", 0.2117, 0.2342, 0.7324], ["Hf", 0.9733, 0.7748, 0.6993], ["O", 0.8336, 0.6299, 0.9052], ["O", 0.675, 0.4309, 0.7289], ["O", 0.1889, 0.8763, 0.8543], ["O", 0.6315, 0.9209, 0.8286], ["O", 0.5154, 0.0138, 0.6694], ["O", 0.1609, 0.3226, 0.6677], ["Mg", 0.6478, 0.5738, 0.8806], ["O", 0.0307, 0.5447, 0.9002], ["O", 0.3458, 0.1833, 0.6685], ["O", 0.3899, 0.0748, 0.8946], ["Hf", 0.3913, 0.8866, 0.8658], ["Hf", 0.9073, 0.2495, 0.7557], ["O", 0.6463, 0.7027, 0.848], ["O", 0.6332, 0.4445, 0.7891], ["O", 0.3309, 0.6637, 0.9623], ["O", 0.3804, 0.4909, 0.8068], ["O", 0.9868, 0.9827, 0.9618], ["O", 0.843, 0.1315, 0.8551], ["O", 0.0506, 0.6128, 0.804], ["O", 0.8003, 0.7507, 0.7259], ["O", 0.3187, 0.7937, 0.9104], ["O", 0.0877, 0.8806, 0.9102], ["Hf", 0.0617, 0.8357, 0.8124], ["O", 0.0476, 0.3228, 0.9095], ["O", 0.4963, 0.5142, 0.6677], ["O", 0.8882, 0.7226, 0.7844], ["O", 0.7138, 0.1888, 0.7295], ["O", 0.7586, 0.3127, 0.9023], ["Hf", 0.5998, 0.2668, 0.7581], ["O", 0.8363, 0.6703, 0.6663], ["O", 0.1599, 0.827, 0.9643], ["O", 0.4967, 0.4936, 0.964], ["Mg", 0.3431, 0.0117, 0.6881], ["O", 0.3653, 0.7068, 0.7839], ["Hf", 0.3997, 0.8751, 0.7594], ["Mg", 0.0083, 0.1585, 0.9361], ["O", 0.5383, 0.8623, 0.7245], ["O", 0.8682, 0.0595, 0.7283], ["O", 0.5672, 0.3958, 0.8495], ["O", 0.9937, 0.4941, 0.6642], ["Mg", 0.2815, 0.4337, 0.7483], ["O", 0.6779, 0.7505, 0.9066], ["Hf", 0.417, 0.3329, 0.8172], ["Mg", 0.6691, 0.5881, 0.7534], ["Hf", 0.7078, 0.1326, 0.8177], ["O", 0.4758, 0.9759, 0.9602], ["O", 0.6814, 0.3497, 0.9627], ["Mg", 0.0332, 0.1343, 0.8183], ["O", 0.864, 0.1015, 0.79], ["O", 0.2063, 0.1941, 0.9087], ["O", 0.9229, 0.9929, 0.9004], ["Hf", 0.8291, 0.5139, 0.8114], ["O", 0.7806, 0.3374, 0.8418], ["O", 0.8571, 0.1661, 0.9609], ["O", 0.0294, 0.3415, 0.7177], ["O", 0.0238, 0.6406, 0.7194], ["Hf", 0.1899, 0.5444, 0.8101], ["O", 0.0051, 0.5022, 0.9616], ["O", 0.0651, 0.0103, 0.7852], ["O", 0.3966, 0.2106, 0.7811], ["O", 0.485, 0.5168, 0.7268], ["Hf", 0.2386, 0.0579, 0.7522], ["O", 0.9699, 0.9503, 0.8439], ["Hf", 0.1158, 0.5433, 0.7], ["O", 0.3184, 0.6542, 0.6684], ["O", 0.8421, 0.1533, 0.6682], ["Hf", 0.6828, 0.0367, 0.6986], ["Hf", 0.5333, 0.7177, 0.8127], ["O", 0.004, 0.9981, 0.6683], ["Hf", 0.3722, 0.3563, 0.9318], ["O", 0.5762, 0.9085, 0.8903], ["Hf", 0.5062, 0.7659, 0.9278], ["Hf", 0.3066, 0.9625, 0.9357], ["Hf", 0.874, 0.8176, 0.9302], ["Hf", 0.9388, 0.3363, 0.8743], ["O", 0.5544, 0.0566, 0.7799], ["O", 0.3664, 0.5463, 0.9141], ["O", 0.665, 0.7646, 0.777], ["Hf", 0.832, 0.4788, 0.9341], ["O", 0.1094, 0.3863, 0.777], ["O", 0.9032, 0.6585, 0.844], ["O", 0.5301, 0.0894, 0.8457], ["O", 0.1827, 0.3473, 0.9606], ["O", 0.8407, 0.659, 0.963], ["O", 0.7973, 0.3196, 0.7834], ["Hf", 0.5783, 0.2523, 0.8781], ["Hf", 0.1337, 0.04, 0.8774], ["O", 0.6514, 0.3438, 0.6673], ["O", 0.5404, 0.387, 0.9068], ["Hf", 0.478, 0.6699, 0.6995], ["O", 0.2412, 0.9052, 0.7849], ["O", 0.2352, 0.1915, 0.8395], ["Hf", 0.5205, 0.3654, 0.6963], ["O", 0.6609, 0.8236, 0.9614], ["O", 0.3407, 0.1622, 0.9603], ["O", 0.4388, 0.183, 0.724], ["O", 0.0883, 0.3989, 0.8425], ["Hf", 0.751, 0.9074, 0.8679], ["O", 0.2971, 0.6033, 0.7254], ["Hf", 0.8691, 0.8971, 0.7597], ["O", 0.3455, 0.7085, 0.8422], ["O", 0.0556, 0.964, 0.7253], ["O", 0.1615, 0.8432, 0.6686], ["Hf", 0.168, 0.518, 0.9297]]}, "definitions": "The barrier for holes is the channel's valence edge less the insulator's, and that for electrons is the insulator's conduction edge less the channel's. By our own rule, the glass's valence edge passes over one filled level for every 20 anions, which in oxides usually puts it 0.2 to 0.7 eV under the highest, and with nitrogen can put it further. Its conduction edge passes over up to as many empty levels that are spread over fewer than ten atoms.", "run_times": ["r²SCAN and HSE06 on the channel's crystal (8 atoms): 8 s on 16 vCPUs (Intel Xeon).", "melt, quench and vibrations of the glass with PET-MAD, 6 runs (98 atoms): 1,162 to 2,651 s each on 4 vCPUs (AMD EPYC, Intel Xeon).", "r²SCAN relaxation of the glass in the DFT code, 6 runs (98 atoms): 187 to 298 s each on 16 vCPUs (AMD EPYC).", "levels of the glass in the DFT code, once with HSE06 and twice with dielectric-dependent PBE0, 6 runs (98 atoms): 358 to 426 s each on 16 vCPUs (AMD EPYC).", "melt and quench of the insulator on the channel with PET-MAD, 10 runs (278 atoms): 808 to 1,559 s each on 16 vCPUs (AMD EPYC, Intel Xeon).", "r²SCAN relaxation of the stack in the DFT code, 10 runs (374 atoms): 238 to 761 s each on 16 vCPUs (AMD EPYC, Intel Xeon)."]}